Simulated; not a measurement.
{"formula": "K6MgTe4", "space_group": "P6_3mc", "property": "orbital make-up of the electronic states", "method": {"name": "r²SCAN+rVV10, with Löwdin's projections of the states", "program": "our DFT code", "known_error": "In our tests on 61 crystals, our DFT code and VASP agreed within 0.05 eV on a centre and 1 point on a share nine times in ten, but another choice of orbitals often changes a share by 10 to 60% of itself, and typically moves a centre by 0.1 eV, or by 0.3 for an early metal's d and 0.7 for a metal's p."}, "notes": ["Our DFT code projects the states on free atoms' orbitals, made orthogonal by Löwdin's method, and our own script averages over energy, so counts and shares are approximate.", "A shell's centre is the mean energy of the middle 80% of its filled states, over all its element's atoms, and its marks are the means around their 10% and 90% points. Its count includes its share of the bonds, so a formally empty shell has one too.", "Energies are from the valence-band top, and states are counted down to −17 eV. A shell may have gaps between its marks, so its centre is a mean and needn't be a level. Weight in a distant band can pull a mark far out, and the centre too.", "The shares of the highest filled and the lowest empty state are means over any states that are degenerate with them. Those within 0.3 eV can differ, since a flatter band nearby can outweigh that state.", "These states are calculated without spin–orbit coupling, which would split Te 5p.", "The remaining notes are on the crystal's structure and ground state.", "The gap in r²SCAN+rVV10 is typically 20 to 30% too narrow, by our tests.", "With spin–orbit coupling a gap in r²SCAN+rVV10 is usually too narrow, so it needn't be nearer the real one than the gap without."], "caution": "Some of these results are doubtful; see the notes after them.", "structure": {"cell": {"a": 11.007, "c": 8.252}, "sites": [["K", "6c", 0.1485, 0.8515, 0], ["K", "6c", 0.476, 0.524, 0.3123], ["Mg", "2b", "1/3", "2/3", 0.6923], ["Te", "2b", "1/3", "2/3", 0.0343], ["Te", "6c", 0.1923, 0.8077, 0.5897]], "relaxed_in": "r²SCAN+rVV10", "starting_structure": "a calculated one from the Alexandria database"}, "values": {"filled_shells": {"K 3p": {"electrons_per_atom": 6.0, "centre_eV": -13.68, "lower_mark_eV": -13.8, "upper_mark_eV": -13.6}, "Te 5s": {"electrons_per_atom": 1.8, "centre_eV": -9.26, "lower_mark_eV": -9.5, "upper_mark_eV": -9.2}, "Te 5p": {"electrons_per_atom": 5.4, "centre_eV": -0.76, "lower_mark_eV": -1.8, "upper_mark_eV": -0.3}}, "shares_within_0.3_eV_of_the_valence_band_top_percent": {"Te 5p": 97, "the rest": 3}, "shares_within_0.3_eV_of_the_conduction_band_bottom_percent": {"Te 5s": 14, "Te 5p": 6, "the rest": 81}, "shares_of_the_highest_filled_state_percent": {"Te 5p": 98, "the rest": 2}, "shares_of_the_lowest_empty_state_percent": {"Te 5s": 17, "Te 5p": 1, "the rest": 82}}, "ground_state": {"method": "r²SCAN+rVV10", "program": "our DFT code", "energy_above_hull_meV_per_atom": 0, "magnetic_order": "none"}, "notes_on_the_results": {"notes": ["The highest energy at which K 3p holds most of the states is −13.53 eV, and the next band begins 3.90 eV above that.", "The rest of the states lies in shells that aren't named, such as most elements' outer s, or in no orbital, as between the atoms. At the conduction-band bottom it is so large that the named shells are a poor description. Most metals' empty p shells aren't projected on, so their neighbours' counts and shares take in part of that weight."]}, "run_times": {"this_property": ["Our DFT code, r²SCAN+rVV10 single point with density of states (22 atoms, 3×3×3 k-mesh, 252-point k-mesh for the density of states): 88 s on 16 vCPUs (Intel Xeon)."]}}